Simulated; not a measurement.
{"material": "amorphous Ba₀.₅P₀.₅O₁.₅N₀.₁₇ on GaN", "family": "amorphous insulators on GaN and silicon carbide", "design": {"channel": "GaN", "host": "Ba", "guest": "P", "share": 0.5, "nitrogen": 0.1}, "what": "one periodic stack of amorphous Ba₀.₅P₀.₅O₁.₅N₀.₁₇ and GaN(0001), with two interfaces", "formula": "Ba20Ga120H18N128O67P20", "method": "Quenched from the melt with the learned potential PET-MAD, and partly relaxed in r²SCAN with the channel's inner planes held. The barriers use this stack's line-up, HSE06 edges for the channel, and dielectric-dependent PBE0 edges for the vibrating glass. The channel is two mirrored halves, whose backs are capped with hydrogen and face each other across a gap.", "check_against_measurements": {"summary": "Barriers for holes were compared with 18 photoemission values from three groups, mostly of simple oxides on GaN. A change of insulator within one group's values was 0.63 eV off, against 1.03 eV for predicting no change, but among the metal oxides alone it was hardly better than predicting no change. Barriers for electrons failed the same check (1.6 eV off, no better than no change), and oxynitrides, the interface's own dipole and the other properties are unchecked.", "properties": {"barrier for holes": {"bar": "missed, with an error in a change of 0.63 eV, where 0.5 was allowed and predicting no change gives 1.03", "least_change_taken_as_resolved": "0.65 eV"}}, "failed": {"barrier for electrons": "an error in a change of 1.63 eV, against a bar of 0.50 and 1.60 for predicting no change"}}, "known_limit": "Against 12 measured cases on GaN and SiC, ten of this method's conduction edges were within about 0.8 eV, as often high as low. MgO's was about 3 eV too low, and that of an oxide of Al and Ti 1.5 eV too high. So a change in the barrier for electrons between insulators was no better than predicting none.", "caveats": ["By our own rule, a cell is partly crystallised if its cations' strongest Bragg peak is over half a perfect crystal's. Glassy ones have 0.15 to 0.4 of it, and some lie between.", "The hybrid's gaps of these glasses can miss those of real films by about 2 eV either way. Silica's is 9.9 eV against a measured 8.9 (Afanas'ev and Stesmans, 2000), and MgO's barriers on GaN are 2.3 eV for holes and 0.1 for electrons, against a measured 1.2 and 2.8 (Supardan and colleagues, 2019)."], "quench_ps": 13.8, "partly_crystallised": false, "strongest_bragg_peak_of_the_cations": 0.351, "barriers_ev": {"electrons": 3.926, "holes": -0.118}, "r2scan_gap_at_one_k_point_ev": 1.202, "largest_force_left_ev_angstrom": 0.641, "structure_from_learned_potential": {"lattice_angstrom": [[9.567, 5.524, 0.0], [-9.567, 5.524, 0.0], [0.0, 0.0, 49.076]], "sites_fractional": [["Ga", 0.0032, 0.5028, 0.5712], ["Ga", 0.1692, 0.834, 0.5703], ["Ga", 0.004, 0.9956, 0.5704], ["Ga", 0.1716, 0.3331, 0.5733], ["Ga", 0.3324, 0.669, 0.5705], ["Ga", 0.3378, 0.1749, 0.5743], ["Ga", 0.5099, 0.4998, 0.5708], ["Ga", 0.6695, 0.8349, 0.5702], ["Ga", 0.5057, 0.0016, 0.572], ["Ga", 0.6657, 0.3288, 0.5686], ["Ga", 0.8362, 0.6673, 0.5711], ["Ga", 0.8359, 0.1645, 0.5711], ["N", 0.1674, 0.6668, 0.5569], ["N", 0.3385, 0.0056, 0.5609], ["N", 0.1691, 0.1666, 0.5595], ["N", 0.3391, 0.502, 0.5606], ["N", 0.5004, 0.8327, 0.5583], ["N", 0.5002, 0.3314, 0.5567], ["N", 0.6713, 0.6701, 0.5584], ["N", 0.8392, 1.0, 0.5582], ["N", 0.671, 0.1646, 0.5576], ["N", 0.8344, 0.4987, 0.5591], ["N", 0.0026, 0.831, 0.5568], ["N", 0.0041, 0.3342, 0.5604], ["Ga", 0.1666, 0.6669, 0.5179], ["Ga", 0.3345, 0.0018, 0.5196], ["Ga", 0.1677, 0.1668, 0.5193], ["Ga", 0.3341, 0.5001, 0.5194], ["Ga", 0.4998, 0.8334, 0.5185], ["Ga", 0.4991, 0.3324, 0.518], ["Ga", 0.6674, 0.6672, 0.5185], ["Ga", 0.8345, 0.0, 0.5185], ["Ga", 0.667, 0.1658, 0.5182], ["Ga", 0.8338, 0.5003, 0.5187], ["Ga", 0.0003, 0.833, 0.5179], ["Ga", 0.0008, 0.3333, 0.5193], ["N", 0.0, 0.5, 0.5058], ["N", 0.1667, 0.8333, 0.5058], ["N", 0.0, 0.0, 0.5058], ["N", 0.1667, 0.3333, 0.5058], ["N", 0.3333, 0.6667, 0.5058], ["N", 0.3333, 0.1667, 0.5058], ["N", 0.5, 0.5, 0.5058], ["N", 0.6667, 0.8333, 0.5058], ["N", 0.5, 0.0, 0.5058], ["N", 0.6667, 0.3333, 0.5058], ["N", 0.8333, 0.6667, 0.5058], ["N", 0.8333, 0.1667, 0.5058], ["Ga", 0.0, 0.5, 0.4659], ["Ga", 0.1667, 0.8333, 0.4659], ["Ga", 0.0, 0.0, 0.4659], ["Ga", 0.1667, 0.3333, 0.4659], ["Ga", 0.3333, 0.6667, 0.4659], ["Ga", 0.3333, 0.1667, 0.4659], ["Ga", 0.5, 0.5, 0.4659], ["Ga", 0.6667, 0.8333, 0.4659], ["Ga", 0.5, 0.0, 0.4659], ["Ga", 0.6667, 0.3333, 0.4659], ["Ga", 0.8333, 0.6667, 0.4659], ["Ga", 0.8333, 0.1667, 0.4659], ["N", 0.1667, 0.6667, 0.4528], ["N", 0.3333, 1.0, 0.4528], ["N", 0.1667, 0.1667, 0.4528], ["N", 0.3333, 0.5, 0.4528], ["N", 0.5, 0.8333, 0.4528], ["N", 0.5, 0.3333, 0.4528], ["N", 0.6667, 0.6667, 0.4528], ["N", 0.8333, 1.0, 0.4528], ["N", 0.6667, 0.1667, 0.4528], ["N", 0.8333, 0.5, 0.4528], ["N", 0.0, 0.8333, 0.4528], ["N", 1.0, 0.3333, 0.4528], ["Ga", 0.1667, 0.6667, 0.413], ["Ga", 0.3333, 1.0, 0.413], ["Ga", 0.1667, 0.1667, 0.413], ["Ga", 0.3333, 0.5, 0.413], ["Ga", 0.5, 0.8333, 0.413], ["Ga", 0.5, 0.3333, 0.413], ["Ga", 0.6667, 0.6667, 0.413], ["Ga", 0.8333, 1.0, 0.413], ["Ga", 0.6667, 0.1667, 0.413], ["Ga", 0.8333, 0.5, 0.413], ["Ga", 0.0, 0.8333, 0.413], ["Ga", 1.0, 0.3333, 0.413], ["N", 0.0, 0.5, 0.3999], ["N", 0.1667, 0.8333, 0.3999], ["N", 0.0, 0.0, 0.3999], ["N", 0.1667, 0.3333, 0.3999], ["N", 0.3333, 0.6667, 0.3999], ["N", 0.3333, 0.1667, 0.3999], ["N", 0.5, 0.5, 0.3999], ["N", 0.6667, 0.8333, 0.3999], ["N", 0.5, 0.0, 0.3999], ["N", 0.6667, 0.3333, 0.3999], ["N", 0.8333, 0.6667, 0.3999], ["N", 0.8333, 0.1667, 0.3999], ["Ga", 0.0, 0.5, 0.36], ["Ga", 0.1667, 0.8333, 0.36], ["Ga", 0.0, 0.0, 0.36], ["Ga", 0.1667, 0.3333, 0.36], ["Ga", 0.3333, 0.6667, 0.36], ["Ga", 0.3333, 0.1667, 0.36], ["Ga", 0.5, 0.5, 0.36], ["Ga", 0.6667, 0.8333, 0.36], ["Ga", 0.5, 0.0, 0.36], ["Ga", 0.6667, 0.3333, 0.36], ["Ga", 0.8333, 0.6667, 0.36], ["Ga", 0.8333, 0.1667, 0.36], ["N", 0.1667, 0.6667, 0.347], ["N", 0.3333, 1.0, 0.347], ["N", 0.1667, 0.1667, 0.347], ["N", 0.3333, 0.5, 0.347], ["N", 0.5, 0.8333, 0.347], ["N", 0.5, 0.3333, 0.347], ["N", 0.6667, 0.6667, 0.347], ["N", 0.8333, 1.0, 0.347], ["N", 0.6667, 0.1667, 0.347], ["N", 0.8333, 0.5, 0.347], ["N", 0.0, 0.8333, 0.347], ["N", 1.0, 0.3333, 0.347], ["H", 0.3333, 1.0, 0.3262], ["H", 0.1667, 0.1667, 0.3262], ["H", 0.3333, 0.5, 0.3262], ["H", 0.5, 0.8333, 0.3262], ["H", 0.6667, 0.6667, 0.3262], ["H", 0.6667, 0.1667, 0.3262], ["H", 0.8333, 0.5, 0.3262], ["H", 0.0, 0.8333, 0.3262], ["H", 1.0, 0.3333, 0.3262], ["Ga", 0.0004, 0.5014, 0.0003], ["Ga", 0.1651, 0.8319, 0.0021], ["Ga", 0.9981, 0.9931, 0.0003], ["Ga", 0.1714, 0.3388, 0.9999], ["Ga", 0.3334, 0.6688, 0.0003], ["Ga", 0.3334, 0.1696, 0.9977], ["Ga", 0.4954, 0.5017, 0.9997], ["Ga", 0.6658, 0.8317, 0.002], ["Ga", 0.5044, 0.9988, 0.9998], ["Ga", 0.6697, 0.3392, 0.0016], ["Ga", 0.8346, 0.6656, 0.0017], ["Ga", 0.8322, 0.163, 0.9993], ["N", 0.1651, 0.666, 0.0136], ["N", 0.3368, 0.0027, 0.0109], ["N", 0.1646, 0.1656, 0.0113], ["N", 0.3329, 0.5011, 0.0147], ["N", 0.5004, 0.8342, 0.0141], ["N", 0.4991, 0.335, 0.012], ["N", 0.6662, 0.6645, 0.0126], ["N", 0.8356, 0.9999, 0.0132], ["N", 0.6683, 0.1692, 0.0123], ["N", 0.8359, 0.501, 0.0148], ["N", 0.9998, 0.832, 0.015], ["N", 0.9989, 0.3315, 0.0113], ["Ga", 0.1666, 0.6661, 0.0532], ["Ga", 0.3345, 0.0012, 0.0523], ["Ga", 0.1666, 0.1666, 0.0522], ["Ga", 0.3335, 0.5003, 0.0535], ["Ga", 0.4995, 0.8331, 0.0534], ["Ga", 0.4994, 0.3337, 0.0525], ["Ga", 0.6663, 0.6659, 0.053], ["Ga", 0.8342, 0.0004, 0.0531], ["Ga", 0.6671, 0.1669, 0.0528], ["Ga", 0.8342, 0.5004, 0.0538], ["Ga", 0.9998, 0.8332, 0.0539], ["Ga", 1.0, 0.3331, 0.0524], ["N", 0.0, 0.5, 0.066], ["N", 0.1667, 0.8333, 0.066], ["N", 0.0, 0.0, 0.066], ["N", 0.1667, 0.3333, 0.066], ["N", 0.3333, 0.6667, 0.066], ["N", 0.3333, 0.1667, 0.066], ["N", 0.5, 0.5, 0.066], ["N", 0.6667, 0.8333, 0.066], ["N", 0.5, 0.0, 0.066], ["N", 0.6667, 0.3333, 0.066], ["N", 0.8333, 0.6667, 0.066], ["N", 0.8333, 0.1667, 0.066], ["Ga", 0.0, 0.5, 0.1058], ["Ga", 0.1667, 0.8333, 0.1058], ["Ga", 0.0, 0.0, 0.1058], ["Ga", 0.1667, 0.3333, 0.1058], ["Ga", 0.3333, 0.6667, 0.1058], ["Ga", 0.3333, 0.1667, 0.1058], ["Ga", 0.5, 0.5, 0.1058], ["Ga", 0.6667, 0.8333, 0.1058], ["Ga", 0.5, 0.0, 0.1058], ["Ga", 0.6667, 0.3333, 0.1058], ["Ga", 0.8333, 0.6667, 0.1058], ["Ga", 0.8333, 0.1667, 0.1058], ["N", 0.1667, 0.6667, 0.1189], ["N", 0.3333, 1.0, 0.1189], ["N", 0.1667, 0.1667, 0.1189], ["N", 0.3333, 0.5, 0.1189], ["N", 0.5, 0.8333, 0.1189], ["N", 0.5, 0.3333, 0.1189], ["N", 0.6667, 0.6667, 0.1189], ["N", 0.8333, 1.0, 0.1189], ["N", 0.6667, 0.1667, 0.1189], ["N", 0.8333, 0.5, 0.1189], ["N", 0.0, 0.8333, 0.1189], ["N", 1.0, 0.3333, 0.1189], ["Ga", 0.1667, 0.6667, 0.1588], ["Ga", 0.3333, 1.0, 0.1588], ["Ga", 0.1667, 0.1667, 0.1588], ["Ga", 0.3333, 0.5, 0.1588], ["Ga", 0.5, 0.8333, 0.1588], ["Ga", 0.5, 0.3333, 0.1588], ["Ga", 0.6667, 0.6667, 0.1588], ["Ga", 0.8333, 1.0, 0.1588], ["Ga", 0.6667, 0.1667, 0.1588], ["Ga", 0.8333, 0.5, 0.1588], ["Ga", 0.0, 0.8333, 0.1588], ["Ga", 1.0, 0.3333, 0.1588], ["N", 0.0, 0.5, 0.1718], ["N", 0.1667, 0.8333, 0.1718], ["N", 0.0, 0.0, 0.1718], ["N", 0.1667, 0.3333, 0.1718], ["N", 0.3333, 0.6667, 0.1718], ["N", 0.3333, 0.1667, 0.1718], ["N", 0.5, 0.5, 0.1718], ["N", 0.6667, 0.8333, 0.1718], ["N", 0.5, 0.0, 0.1718], ["N", 0.6667, 0.3333, 0.1718], ["N", 0.8333, 0.6667, 0.1718], ["N", 0.8333, 0.1667, 0.1718], ["Ga", 0.0, 0.5, 0.2117], ["Ga", 0.1667, 0.8333, 0.2117], ["Ga", 0.0, 0.0, 0.2117], ["Ga", 0.1667, 0.3333, 0.2117], ["Ga", 0.3333, 0.6667, 0.2117], ["Ga", 0.3333, 0.1667, 0.2117], ["Ga", 0.5, 0.5, 0.2117], ["Ga", 0.6667, 0.8333, 0.2117], ["Ga", 0.5, 0.0, 0.2117], ["Ga", 0.6667, 0.3333, 0.2117], ["Ga", 0.8333, 0.6667, 0.2117], ["Ga", 0.8333, 0.1667, 0.2117], ["N", 0.1667, 0.6667, 0.2247], ["N", 0.3333, 1.0, 0.2247], ["N", 0.1667, 0.1667, 0.2247], ["N", 0.3333, 0.5, 0.2247], ["N", 0.5, 0.8333, 0.2247], ["N", 0.5, 0.3333, 0.2247], ["N", 0.6667, 0.6667, 0.2247], ["N", 0.8333, 1.0, 0.2247], ["N", 0.6667, 0.1667, 0.2247], ["N", 0.8333, 0.5, 0.2247], ["N", 0.0, 0.8333, 0.2247], ["N", 1.0, 0.3333, 0.2247], ["H", 0.3333, 1.0, 0.2455], ["H", 0.1667, 0.1667, 0.2455], ["H", 0.3333, 0.5, 0.2455], ["H", 0.5, 0.8333, 0.2455], ["H", 0.6667, 0.6667, 0.2455], ["H", 0.6667, 0.1667, 0.2455], ["H", 0.8333, 0.5, 0.2455], ["H", 0.0, 0.8333, 0.2455], ["H", 1.0, 0.3333, 0.2455], ["O", 0.1829, 0.3267, 0.6109], ["O", 0.1559, 0.5428, 0.752], ["Ba", 0.2349, 0.4928, 0.7937], ["O", 0.3347, 0.203, 0.9611], ["O", 0.4686, 0.2745, 0.7924], ["Ba", 0.2792, 0.794, 0.9212], ["O", 0.4662, 0.322, 0.9179], ["Ba", 0.7754, 0.786, 0.8313], ["O", 0.4508, 0.8659, 0.7779], ["O", 0.0797, 0.0399, 0.8014], ["O", 0.5165, 0.7089, 0.8039], ["O", 0.1634, 0.664, 0.6508], ["O", 0.9709, 0.2582, 0.6853], ["O", 0.2977, 0.0125, 0.7096], ["Ba", 0.2146, 0.3885, 0.7125], ["O", 0.3306, 0.5239, 0.9209], ["O", 0.5426, 0.9954, 0.6091], ["O", 0.6143, 0.6003, 0.6706], ["O", 0.8724, 0.6962, 0.6084], ["O", 0.4399, 0.9631, 0.8811], ["Ba", 0.2592, 0.9379, 0.8004], ["O", 0.3399, 0.0604, 0.922], ["P", 0.3324, 0.5294, 0.9521], ["O", 0.8832, 0.8339, 0.7158], ["N", 0.6534, 0.9592, 0.9194], ["O", 0.996, 0.823, 0.6502], ["Ba", 0.0537, 0.2919, 0.9162], ["N", 0.5761, 0.3668, 0.6507], ["Ba", 0.7915, 0.1822, 0.8343], ["Ba", 0.9043, 0.4679, 0.7544], ["O", 0.0046, 0.2209, 0.8007], ["P", 0.4432, 0.2905, 0.7626], ["O", 0.0258, 0.7412, 0.8432], ["O", 0.3276, 0.0669, 0.8505], ["O", 0.5832, 0.4957, 0.6052], ["Ba", 0.5467, 0.1904, 0.6955], ["O", 0.4002, 0.6445, 0.7036], ["P", 0.1585, 0.6711, 0.6203], ["O", 0.8982, 0.0038, 0.9037], ["O", 0.5698, 0.3284, 0.7446], ["O", 0.1349, 0.8234, 0.9644], ["Ba", 0.6221, 0.2044, 0.9147], ["P", 0.085, 0.6387, 0.8445], ["O", 0.4567, 0.376, 0.6947], ["O", 0.6722, 0.8527, 0.9644], ["P", 0.6716, 0.979, 0.9511], ["P", 0.2684, 0.2908, 0.6315], ["O", 0.6773, 0.9852, 0.6499], ["Ba", 0.4321, 0.7431, 0.8539], ["Ba", 0.9335, 0.0127, 0.6713], ["O", 0.2961, 0.6883, 0.6077], ["N", 0.8615, 0.6603, 0.9624], ["Ba", 0.6002, 0.6131, 0.727], ["P", 0.9988, 0.8122, 0.9517], ["Ba", 0.4638, 0.3535, 0.8424], ["P", 0.5409, 0.3512, 0.6189], ["O", 0.4661, 0.5228, 0.9626], ["P", 0.5024, 0.4457, 0.6666], ["P", 0.5709, 0.8387, 0.7845], ["P", 0.335, 0.193, 0.9292], ["P", 0.9588, 0.7746, 0.7332], ["Ba", 0.8879, 0.561, 0.6676], ["O", 0.6981, 0.9179, 0.8696], ["P", 0.6758, 0.9955, 0.6194], ["N", 0.1039, 0.8985, 0.7464], ["O", 0.862, 0.6902, 0.757], ["O", 0.0308, 0.5342, 0.609], ["O", 0.8089, 0.126, 0.6083], ["O", 0.7015, 0.3885, 0.9645], ["O", 0.9305, 0.2552, 0.7355], ["O", 0.822, 0.3542, 0.7038], ["O", 0.8141, 0.1644, 0.8884], ["O", 0.2007, 0.3842, 0.9625], ["Ba", 0.3087, 0.7698, 0.73], ["N", 0.3714, 0.2478, 0.6118], ["O", 0.7296, 0.0936, 0.7053], ["O", 0.4961, 0.9983, 0.8315], ["O", 0.9767, 0.486, 0.838], ["O", 0.8059, 0.12, 0.9608], ["O", 0.7013, 0.9592, 0.799], ["O", 0.2054, 0.6893, 0.8224], ["O", 0.1747, 0.1726, 0.6499], ["O", 0.9643, 0.4904, 0.962], ["O", 0.9706, 0.0742, 0.843], ["O", 0.5858, 0.6027, 0.8618], ["P", 0.7687, 0.0086, 0.8946], ["O", 0.0246, 0.9609, 0.6073], ["Ba", 0.098, 0.9735, 0.8794], ["P", 0.4599, 0.0569, 0.8565], ["N", 0.3729, 0.4319, 0.6484], ["O", 0.8212, 0.4903, 0.9211], ["O", 0.6274, 0.8113, 0.7578], ["O", 0.2034, 0.183, 0.9168], ["O", 0.5446, 0.9935, 0.962], ["P", 0.0081, 0.8244, 0.6197], ["Ba", 0.9016, 0.025, 0.7584], ["Ba", 0.618, 0.5997, 0.9121], ["O", 0.6272, 0.2923, 0.6056], ["O", 0.3814, 0.3857, 0.7576], ["O", 0.1423, 0.1197, 0.7203], ["O", 0.0121, 0.8081, 0.9215], ["N", 0.3251, 0.6594, 0.9629], ["N", 0.1426, 0.8061, 0.6094], ["Ba", 0.4525, 0.7105, 0.6555], ["O", 0.9873, 0.6739, 0.7158], ["O", 0.67, 0.8595, 0.6077], ["P", 0.0696, 0.1512, 0.8186], ["O", 0.1603, 0.6558, 0.8725], ["P", 0.8615, 0.2366, 0.707], ["P", 0.8396, 0.5067, 0.9513], ["P", 0.211, 0.0386, 0.7303], ["O", 0.9796, 0.9313, 0.9634], ["O", 0.2108, 0.269, 0.8294], ["O", 0.3217, 0.1287, 0.7546], ["O", 0.5819, 0.2083, 0.8618]]}, "structure_after_r2scan": {"lattice_angstrom": [[9.567, 5.524, 0.0], [-9.567, 5.524, 0.0], [0.0, 0.0, 49.076]], "sites_fractional": [["Ga", 0.0022, 0.5022, 0.5712], ["Ga", 0.1681, 0.8336, 0.5709], ["Ga", 0.0036, 0.9956, 0.5708], ["Ga", 0.1706, 0.333, 0.5735], ["Ga", 0.3314, 0.669, 0.5712], ["Ga", 0.3374, 0.1766, 0.5751], ["Ga", 0.509, 0.5006, 0.5709], ["Ga", 0.6689, 0.8346, 0.5703], ["Ga", 0.5053, 0.0014, 0.5727], ["Ga", 0.6646, 0.3293, 0.5695], ["Ga", 0.8353, 0.6675, 0.5714], ["Ga", 0.8351, 0.1641, 0.5715], ["N", 0.1671, 0.6671, 0.5571], ["N", 0.3381, 0.006, 0.5613], ["N", 0.1688, 0.1667, 0.5595], ["N", 0.3382, 0.5024, 0.5605], ["N", 0.4993, 0.8326, 0.5584], ["N", 0.4997, 0.3319, 0.5569], ["N", 0.6711, 0.6703, 0.5583], ["N", 0.839, 0.0001, 0.5582], ["N", 0.6701, 0.1652, 0.558], ["N", 0.8334, 0.4988, 0.5592], ["N", 0.0023, 0.831, 0.5569], ["N", 0.0031, 0.3335, 0.5602], ["Ga", 0.1667, 0.6671, 0.5182], ["Ga", 0.3346, 0.002, 0.5201], ["Ga", 0.1677, 0.1668, 0.5195], ["Ga", 0.334, 0.5003, 0.5196], ["Ga", 0.4995, 0.8334, 0.5188], ["Ga", 0.499, 0.3324, 0.5183], ["Ga", 0.6675, 0.6673, 0.5186], ["Ga", 0.8346, 0.0001, 0.5187], ["Ga", 0.6669, 0.166, 0.5186], ["Ga", 0.8335, 0.5002, 0.519], ["Ga", 0.0003, 0.833, 0.5182], ["Ga", 0.0006, 0.3331, 0.5195], ["N", 0.0, 0.5, 0.5058], ["N", 0.1667, 0.8333, 0.5058], ["N", 0.0, 0.0, 0.5058], ["N", 0.1667, 0.3333, 0.5058], ["N", 0.3333, 0.6667, 0.5058], ["N", 0.3333, 0.1667, 0.5058], ["N", 0.5, 0.5, 0.5058], ["N", 0.6667, 0.8333, 0.5058], ["N", 0.5, 0.0, 0.5058], ["N", 0.6667, 0.3333, 0.5058], ["N", 0.8333, 0.6667, 0.5058], ["N", 0.8333, 0.1667, 0.5058], ["Ga", 0.0, 0.5, 0.4659], ["Ga", 0.1667, 0.8333, 0.4659], ["Ga", 0.0, 0.0, 0.4659], ["Ga", 0.1667, 0.3333, 0.4659], ["Ga", 0.3333, 0.6667, 0.4659], ["Ga", 0.3333, 0.1667, 0.4659], ["Ga", 0.5, 0.5, 0.4659], ["Ga", 0.6667, 0.8333, 0.4659], ["Ga", 0.5, 0.0, 0.4659], ["Ga", 0.6667, 0.3333, 0.4659], ["Ga", 0.8333, 0.6667, 0.4659], ["Ga", 0.8333, 0.1667, 0.4659], ["N", 0.1667, 0.6667, 0.4528], ["N", 0.3333, 1.0, 0.4528], ["N", 0.1667, 0.1667, 0.4528], ["N", 0.3333, 0.5, 0.4528], ["N", 0.5, 0.8333, 0.4528], ["N", 0.5, 0.3333, 0.4528], ["N", 0.6667, 0.6667, 0.4528], ["N", 0.8333, 1.0, 0.4528], ["N", 0.6667, 0.1667, 0.4528], ["N", 0.8333, 0.5, 0.4528], ["N", 0.0, 0.8333, 0.4528], ["N", 1.0, 0.3333, 0.4528], ["Ga", 0.1667, 0.6667, 0.413], ["Ga", 0.3333, 1.0, 0.413], ["Ga", 0.1667, 0.1667, 0.413], ["Ga", 0.3333, 0.5, 0.413], ["Ga", 0.5, 0.8333, 0.413], ["Ga", 0.5, 0.3333, 0.413], ["Ga", 0.6667, 0.6667, 0.413], ["Ga", 0.8333, 1.0, 0.413], ["Ga", 0.6667, 0.1667, 0.413], ["Ga", 0.8333, 0.5, 0.413], ["Ga", 0.0, 0.8333, 0.413], ["Ga", 1.0, 0.3333, 0.413], ["N", 0.0, 0.5, 0.3999], ["N", 0.1667, 0.8333, 0.3999], ["N", 0.0, 0.0, 0.3999], ["N", 0.1667, 0.3333, 0.3999], ["N", 0.3333, 0.6667, 0.3999], ["N", 0.3333, 0.1667, 0.3999], ["N", 0.5, 0.5, 0.3999], ["N", 0.6667, 0.8333, 0.3999], ["N", 0.5, 0.0, 0.3999], ["N", 0.6667, 0.3333, 0.3999], ["N", 0.8333, 0.6667, 0.3999], ["N", 0.8333, 0.1667, 0.3999], ["Ga", 0.0, 0.5, 0.36], ["Ga", 0.1667, 0.8333, 0.36], ["Ga", 0.0, 0.0, 0.36], ["Ga", 0.1667, 0.3333, 0.36], ["Ga", 0.3333, 0.6667, 0.36], ["Ga", 0.3333, 0.1667, 0.36], ["Ga", 0.5, 0.5, 0.36], ["Ga", 0.6667, 0.8333, 0.36], ["Ga", 0.5, 0.0, 0.36], ["Ga", 0.6667, 0.3333, 0.36], ["Ga", 0.8333, 0.6667, 0.36], ["Ga", 0.8333, 0.1667, 0.36], ["N", 0.1667, 0.6667, 0.347], ["N", 0.3333, 1.0, 0.347], ["N", 0.1667, 0.1667, 0.347], ["N", 0.3333, 0.5, 0.347], ["N", 0.5, 0.8333, 0.347], ["N", 0.5, 0.3333, 0.347], ["N", 0.6667, 0.6667, 0.347], ["N", 0.8333, 1.0, 0.347], ["N", 0.6667, 0.1667, 0.347], ["N", 0.8333, 0.5, 0.347], ["N", 0.0, 0.8333, 0.347], ["N", 1.0, 0.3333, 0.347], ["H", 0.3333, 1.0, 0.3262], ["H", 0.1667, 0.1667, 0.3262], ["H", 0.3333, 0.5, 0.3262], ["H", 0.5, 0.8333, 0.3262], ["H", 0.6667, 0.6667, 0.3262], ["H", 0.6667, 0.1667, 0.3262], ["H", 0.8333, 0.5, 0.3262], ["H", 0.0, 0.8333, 0.3262], ["H", 1.0, 0.3333, 0.3262], ["Ga", 0.9982, 0.5006, 0.0], ["Ga", 0.1623, 0.8315, 0.0024], ["Ga", 0.9958, 0.9932, 0.0], ["Ga", 0.1686, 0.3386, 0.9979], ["Ga", 0.3306, 0.668, 0.0002], ["Ga", 0.3303, 0.1704, 0.9972], ["Ga", 0.4917, 0.5011, 0.9992], ["Ga", 0.6627, 0.8309, 0.0018], ["Ga", 0.5001, 0.9974, 0.0001], ["Ga", 0.6674, 0.3388, 0.0017], ["Ga", 0.8319, 0.6649, 0.0018], ["Ga", 0.828, 0.1614, 0.9986], ["N", 0.1623, 0.6655, 0.0138], ["N", 0.3337, 0.0033, 0.0111], ["N", 0.1619, 0.1661, 0.0111], ["N", 0.3291, 0.4991, 0.0145], ["N", 0.498, 0.8336, 0.0144], ["N", 0.4968, 0.335, 0.012], ["N", 0.6633, 0.6639, 0.0127], ["N", 0.8329, 0.9992, 0.013], ["N", 0.6652, 0.1685, 0.0124], ["N", 0.834, 0.5006, 0.0149], ["N", 0.9969, 0.8319, 0.0151], ["N", 0.996, 0.3301, 0.0109], ["Ga", 0.1661, 0.6659, 0.0531], ["Ga", 0.3341, 0.0015, 0.0522], ["Ga", 0.1661, 0.1671, 0.0517], ["Ga", 0.3327, 0.4997, 0.0531], ["Ga", 0.4992, 0.8329, 0.0534], ["Ga", 0.499, 0.3338, 0.0522], ["Ga", 0.6657, 0.6657, 0.0528], ["Ga", 0.8339, 0.0004, 0.0528], ["Ga", 0.6669, 0.1669, 0.0526], ["Ga", 0.8341, 0.5004, 0.0537], ["Ga", 0.9994, 0.8333, 0.0539], ["Ga", 0.9999, 0.3327, 0.0518], ["N", 0.0, 0.5, 0.066], ["N", 0.1667, 0.8333, 0.066], ["N", 0.0, 0.0, 0.066], ["N", 0.1667, 0.3333, 0.066], ["N", 0.3333, 0.6667, 0.066], ["N", 0.3333, 0.1667, 0.066], ["N", 0.5, 0.5, 0.066], ["N", 0.6667, 0.8333, 0.066], ["N", 0.5, 0.0, 0.066], ["N", 0.6667, 0.3333, 0.066], ["N", 0.8333, 0.6667, 0.066], ["N", 0.8333, 0.1667, 0.066], ["Ga", 0.0, 0.5, 0.1058], ["Ga", 0.1667, 0.8333, 0.1058], ["Ga", 0.0, 0.0, 0.1058], ["Ga", 0.1667, 0.3333, 0.1058], ["Ga", 0.3333, 0.6667, 0.1058], ["Ga", 0.3333, 0.1667, 0.1058], ["Ga", 0.5, 0.5, 0.1058], ["Ga", 0.6667, 0.8333, 0.1058], ["Ga", 0.5, 0.0, 0.1058], ["Ga", 0.6667, 0.3333, 0.1058], ["Ga", 0.8333, 0.6667, 0.1058], ["Ga", 0.8333, 0.1667, 0.1058], ["N", 0.1667, 0.6667, 0.1189], ["N", 0.3333, 1.0, 0.1189], ["N", 0.1667, 0.1667, 0.1189], ["N", 0.3333, 0.5, 0.1189], ["N", 0.5, 0.8333, 0.1189], ["N", 0.5, 0.3333, 0.1189], ["N", 0.6667, 0.6667, 0.1189], ["N", 0.8333, 1.0, 0.1189], ["N", 0.6667, 0.1667, 0.1189], ["N", 0.8333, 0.5, 0.1189], ["N", 0.0, 0.8333, 0.1189], ["N", 1.0, 0.3333, 0.1189], ["Ga", 0.1667, 0.6667, 0.1588], ["Ga", 0.3333, 1.0, 0.1588], ["Ga", 0.1667, 0.1667, 0.1588], ["Ga", 0.3333, 0.5, 0.1588], ["Ga", 0.5, 0.8333, 0.1588], ["Ga", 0.5, 0.3333, 0.1588], ["Ga", 0.6667, 0.6667, 0.1588], ["Ga", 0.8333, 1.0, 0.1588], ["Ga", 0.6667, 0.1667, 0.1588], ["Ga", 0.8333, 0.5, 0.1588], ["Ga", 0.0, 0.8333, 0.1588], ["Ga", 1.0, 0.3333, 0.1588], ["N", 0.0, 0.5, 0.1718], ["N", 0.1667, 0.8333, 0.1718], ["N", 0.0, 0.0, 0.1718], ["N", 0.1667, 0.3333, 0.1718], ["N", 0.3333, 0.6667, 0.1718], ["N", 0.3333, 0.1667, 0.1718], ["N", 0.5, 0.5, 0.1718], ["N", 0.6667, 0.8333, 0.1718], ["N", 0.5, 0.0, 0.1718], ["N", 0.6667, 0.3333, 0.1718], ["N", 0.8333, 0.6667, 0.1718], ["N", 0.8333, 0.1667, 0.1718], ["Ga", 0.0, 0.5, 0.2117], ["Ga", 0.1667, 0.8333, 0.2117], ["Ga", 0.0, 0.0, 0.2117], ["Ga", 0.1667, 0.3333, 0.2117], ["Ga", 0.3333, 0.6667, 0.2117], ["Ga", 0.3333, 0.1667, 0.2117], ["Ga", 0.5, 0.5, 0.2117], ["Ga", 0.6667, 0.8333, 0.2117], ["Ga", 0.5, 0.0, 0.2117], ["Ga", 0.6667, 0.3333, 0.2117], ["Ga", 0.8333, 0.6667, 0.2117], ["Ga", 0.8333, 0.1667, 0.2117], ["N", 0.1667, 0.6667, 0.2247], ["N", 0.3333, 1.0, 0.2247], ["N", 0.1667, 0.1667, 0.2247], ["N", 0.3333, 0.5, 0.2247], ["N", 0.5, 0.8333, 0.2247], ["N", 0.5, 0.3333, 0.2247], ["N", 0.6667, 0.6667, 0.2247], ["N", 0.8333, 1.0, 0.2247], ["N", 0.6667, 0.1667, 0.2247], ["N", 0.8333, 0.5, 0.2247], ["N", 0.0, 0.8333, 0.2247], ["N", 1.0, 0.3333, 0.2247], ["H", 0.3333, 1.0, 0.2455], ["H", 0.1667, 0.1667, 0.2455], ["H", 0.3333, 0.5, 0.2455], ["H", 0.5, 0.8333, 0.2455], ["H", 0.6667, 0.6667, 0.2455], ["H", 0.6667, 0.1667, 0.2455], ["H", 0.8333, 0.5, 0.2455], ["H", 0.0, 0.8333, 0.2455], ["H", 1.0, 0.3333, 0.2455], ["O", 0.1789, 0.3267, 0.6108], ["O", 0.1485, 0.5362, 0.7536], ["Ba", 0.2501, 0.4986, 0.795], ["O", 0.3275, 0.2122, 0.9612], ["O", 0.4771, 0.3045, 0.7949], ["Ba", 0.2774, 0.7999, 0.923], ["O", 0.4646, 0.3303, 0.9184], ["Ba", 0.7728, 0.8028, 0.8385], ["O", 0.4332, 0.8394, 0.7834], ["O", 0.0598, 0.0342, 0.8174], ["O", 0.527, 0.7044, 0.8082], ["O", 0.154, 0.6583, 0.651], ["O", 0.9543, 0.2493, 0.6887], ["O", 0.2933, 0.0168, 0.7177], ["Ba", 0.2021, 0.3897, 0.7153], ["O", 0.3379, 0.5385, 0.9206], ["O", 0.5422, 0.9934, 0.6097], ["O", 0.6069, 0.6071, 0.6715], ["O", 0.8693, 0.6981, 0.6085], ["O", 0.4166, 0.9606, 0.8821], ["Ba", 0.2304, 0.917, 0.8068], ["O", 0.3227, 0.0685, 0.9218], ["P", 0.3284, 0.5323, 0.9517], ["O", 0.8801, 0.8308, 0.718], ["N", 0.6321, 0.9502, 0.9196], ["O", 0.994, 0.8234, 0.6505], ["Ba", 0.0882, 0.3519, 0.8969], ["N", 0.5744, 0.3757, 0.6515], ["Ba", 0.7786, 0.1846, 0.8374], ["Ba", 0.8981, 0.4627, 0.757], ["O", 0.0069, 0.2254, 0.8048], ["P", 0.4339, 0.2959, 0.7655], ["O", 0.0333, 0.7333, 0.851], ["O", 0.3217, 0.0819, 0.8518], ["O", 0.5813, 0.4996, 0.6052], ["Ba", 0.5303, 0.1925, 0.6973], ["O", 0.391, 0.6493, 0.7062], ["P", 0.153, 0.6668, 0.6206], ["O", 0.8492, 0.9394, 0.9004], ["O", 0.5467, 0.3143, 0.7454], ["O", 0.1304, 0.8232, 0.9651], ["Ba", 0.616, 0.2058, 0.9167], ["P", 0.077, 0.6198, 0.851], ["O", 0.448, 0.3819, 0.695], ["O", 0.6605, 0.8471, 0.9643], ["P", 0.6557, 0.9718, 0.9512], ["P", 0.2651, 0.2943, 0.632], ["O", 0.6787, 0.9811, 0.6501], ["Ba", 0.4278, 0.7444, 0.8572], ["Ba", 0.9359, 0.0132, 0.6748], ["O", 0.2924, 0.6859, 0.6083], ["N", 0.8566, 0.66, 0.9628], ["Ba", 0.5922, 0.6167, 0.7288], ["P", 0.9946, 0.8107, 0.9521], ["Ba", 0.4763, 0.3702, 0.8461], ["P", 0.5395, 0.3573, 0.6197], ["O", 0.4628, 0.5262, 0.9626], ["P", 0.4973, 0.4523, 0.6671], ["P", 0.566, 0.8313, 0.7887], ["P", 0.3274, 0.2061, 0.9291], ["P", 0.9534, 0.7737, 0.7367], ["Ba", 0.887, 0.5672, 0.672], ["O", 0.6788, 0.9477, 0.8677], ["P", 0.6759, 0.9927, 0.6198], ["N", 0.0887, 0.9006, 0.7527], ["O", 0.8499, 0.6804, 0.7588], ["O", 0.0276, 0.5308, 0.6087], ["O", 0.8075, 0.1244, 0.6086], ["O", 0.6984, 0.3885, 0.9648], ["O", 0.9014, 0.2366, 0.7384], ["O", 0.8117, 0.3537, 0.7065], ["O", 0.8247, 0.1627, 0.8954], ["O", 0.1968, 0.3876, 0.961], ["Ba", 0.3021, 0.7721, 0.7346], ["N", 0.3698, 0.2518, 0.6124], ["O", 0.7043, 0.0912, 0.7057], ["O", 0.4762, 0.9975, 0.8327], ["O", 0.9573, 0.4691, 0.8469], ["O", 0.7869, 0.1122, 0.9611], ["O", 0.6913, 0.9594, 0.8028], ["O", 0.1877, 0.6611, 0.8274], ["O", 0.1705, 0.1764, 0.6503], ["O", 0.9612, 0.4929, 0.9623], ["O", 0.9947, 0.1476, 0.8543], ["O", 0.5857, 0.6191, 0.866], ["P", 0.7527, 0.0001, 0.8956], ["O", 0.0267, 0.9617, 0.6074], ["Ba", 0.0984, 0.9855, 0.8828], ["P", 0.4462, 0.0594, 0.8579], ["N", 0.3695, 0.4375, 0.648], ["O", 0.818, 0.4916, 0.9213], ["O", 0.6242, 0.8127, 0.7614], ["O", 0.2006, 0.2064, 0.9165], ["O", 0.5274, 0.9842, 0.9625], ["P", 0.0058, 0.8241, 0.6201], ["Ba", 0.8981, 0.0256, 0.7645], ["Ba", 0.6303, 0.6207, 0.9159], ["O", 0.6244, 0.2962, 0.6064], ["O", 0.3735, 0.3911, 0.7586], ["O", 0.1334, 0.1208, 0.7251], ["O", 0.0092, 0.8049, 0.922], ["N", 0.3204, 0.6613, 0.9631], ["N", 0.1388, 0.803, 0.6097], ["Ba", 0.4442, 0.7159, 0.6588], ["O", 0.9975, 0.6831, 0.7197], ["O", 0.6694, 0.8577, 0.6076], ["P", 0.0745, 0.1755, 0.8268], ["O", 0.158, 0.6254, 0.878], ["P", 0.8408, 0.2281, 0.7094], ["P", 0.8363, 0.507, 0.9515], ["P", 0.2009, 0.0418, 0.7371], ["O", 0.9749, 0.93, 0.9635], ["O", 0.2251, 0.2956, 0.8318], ["O", 0.301, 0.1327, 0.7626], ["O", 0.5747, 0.206, 0.8642]]}, "definitions": "The barrier for holes is the channel's valence edge less the insulator's, and that for electrons is the insulator's conduction edge less the channel's. By our own rule, the glass's valence edge passes over one filled level for every 20 anions, which in oxides usually puts it 0.2 to 0.7 eV under the highest, and with nitrogen can put it further. Its conduction edge passes over up to as many empty levels that are spread over fewer than ten atoms.", "run_times": ["r²SCAN and HSE06 on the channel's crystal (4 atoms): 11 s on 16 vCPUs (Intel Xeon).", "melt, quench and vibrations of the glass with PET-MAD, 6 runs (101 atoms): 1,425 to 1,992 s each on 4 vCPUs (AMD EPYC).", "r²SCAN relaxation of the glass in the DFT code, 4 runs (101 atoms): 252 to 942 s each on 16 vCPUs (Intel Xeon).", "levels of the glass in the DFT code, once with HSE06 and twice with dielectric-dependent PBE0, 4 runs (101 atoms): 474 to 612 s each on 16 vCPUs (Intel Xeon).", "r²SCAN relaxation of the glass in the DFT code, with no result, 2 runs: 806 to 1,921 s each on 16 vCPUs (Intel Xeon).", "melt and quench of the insulator on the channel with PET-MAD, 10 runs (283 atoms): 551 to 1,664 s each on 16 vCPUs (AMD EPYC, Intel Xeon).", "r²SCAN relaxation of the stack in the DFT code, 10 runs (373 atoms): 725 to 2,086 s each on 16 vCPUs (Intel Xeon)."]}